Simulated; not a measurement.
{"formula": "Ba4Nb2TeO12", "space_group": "R3m", "property": "piezoelectric response", "method": {"name": "r²SCAN, from the Berry phases and stresses of strained cells, the Born charges and the vibrations at Γ, at 0 K", "program": "dft", "known_error": "In our tests of r²SCAN on three crystals like wurtzite, d₃₃ was 2 to 20% from the measured one, and a soft crystal's coefficients, or those whose electrons' and atoms' parts largely cancel, can be much further off."}, "notes": ["The coefficients are the independent ones of one domain, in Voigt's notation, with x along a and y in the plane of a and b. e is for a held strain, and d for a free crystal. Both change sign in the inverted crystal.", "The values leave out spin–orbit coupling.", "The remaining notes are on the crystal's structure and ground state.", "In a wide-gap oxide of Ti, V, Nb, Ta, Mo or W, the gap in r²SCAN is typically 0 to 15% below the measured edge of absorption, by our tests."], "structure": {"cell": {"a": 5.793, "c": 28.393}, "sites": [["Ba", "3a", 0, 0, 0], ["Ba", "3a", 0, 0, 0.1478], ["Ba", "3a", 0, 0, 0.4228], ["Ba", "3a", 0, 0, 0.576], ["Nb", "3a", 0, 0, 0.2854], ["Nb", "3a", 0, 0, 0.8642], ["Te", "3a", 0, 0, 0.7063], ["O", "9b", 0.161, 0.839, 0.7402], ["O", "9b", 0.1695, 0.8305, 0.5023], ["O", "9b", 0.1711, 0.8289, 0.9172], ["O", "9b", 0.1721, 0.8279, 0.3299]], "relaxed_in": "r²SCAN", "starting_structure": "a guess, made by putting other elements into another crystal's structure, and relaxing or resizing it with learned potentials"}, "values": {"largest_longitudinal_e_C_per_m2": 1.83, "largest_longitudinal_d_pC_per_N": 20.9, "largest_shear_d_pC_per_N": 40.6, "size_of_hydrostatic_d_pC_per_N": 6.0, "largest_longitudinal_g_mV_m_per_N": 68.2, "largest_thickness_coupling_k2_percent": 7.4, "largest_shear_thickness_coupling_k2_percent": 16.1, "largest_clamped_film_e31f_C_per_m2": 2.05, "largest_harvesting_figure_GPa": 12.1, "e_C_per_m2": {"e15": -1.17, "e22": -1.01, "e31": -0.53, "e33": -0.8}, "d_pC_per_N": {"d15": -33.6, "d22": -11.4, "d31": -0.9, "d33": -4.1}, "elastic_constants_GPa": {"C11": 218, "C12": 75.3, "C13": 60.3, "C33": 166, "C44": 47.3, "C14": 18.2}}, "ground_state": {"method": "r²SCAN", "program": "dft", "energy_above_hull_meV_per_atom": 1, "magnetic_order": "none"}, "notes_on_the_results": {"notes": ["The longitudinal e is largest in size along (x, y, z) = (0.00, 0.87, 0.50), at −1.83 C/m². Of that, +0.20 comes from the electrons with the atoms held, and −2.03 from the atoms' shifts.", "A plate's most nearly longitudinal thickness vibration has a coupling k² of up to 7.4%, with the plate's normal along (x, y, z) = (0.00, 0.76, 0.65). Along it, the static permittivity with the cell held is 27.3, and the stiffness against stretching is 157 GPa. A shear thickness vibration's k² is up to 16.1%, with the normal along a. Its motion is along (x, y, z) = (0.00, −0.44, 0.90), with an e of 1.50 C/m² in size and a stiffness at zero field of 37.6 GPa. The static permittivity along that normal is 35.2.", "In a film that its substrate holds in the plane, the transverse coefficient e₃₁,f, which is the charge on its faces for a stretch in the plane, is up to 2.05 C/m² in size, with the film's normal along (x, y, z) = (0.00, 1.00, 0.07). With that normal, e₃₁,f is +2.05 C/m² for a stretch along (x, y, z) = (1.00, 0.00, 0.00), against +0.64 for one across that. Of the +2.05, −0.30 comes from the electrons with the atoms held, and +2.35 from the atoms' shifts. The harvesting figure e₃₁,f²/ε is up to 12.1 GPa, with the normal along (x, y, z) = (0.00, 0.99, 0.10), where the film's relative permittivity is 39.2.", "In size, the largest longitudinal d is 20.9 pC/N, along (x, y, z) = (0.00, 0.88, 0.47). The largest voltage coefficient g of a plate with electrodes on its faces, which is d over the free crystal's permittivity, both along its normal, is 68.2 mV m/N, along (x, y, z) = (0.00, 0.77, 0.64). The largest shear coefficient of any cut is 40.6 pC/N in size, with the field along a, and the shear in a plane that contains the field. The hydrostatic coefficient, which is the polarisation that an equal pressure on all sides gives, is 6.0 pC/N in size. For a field along the polar axis, in whichever sense gives the larger result, the least of the three principal strain coefficients is 0.9 pC/N, so the crystal swells in every direction."]}, "run_times": {"this_property": ["r²SCAN DFPT Γ-point phonons, permittivity and Born charges with their ground state (19 atoms, 32 k-points, further k-points of its own for the field's response): 43 s on 16 vCPUs (AMD EPYC).", "r²SCAN single point with Berry-phase polarisation (19 atoms, 5×5×5 k-mesh): 19 s on 4 vCPUs (AMD EPYC).", "r²SCAN single point with Berry-phase polarisation, 4 runs (19 atoms, 5×5×5 k-mesh): 10 to 13 s each on 16 vCPUs (AMD EPYC), summing to 47 s.", "Together these used 25 vCPU-minutes."]}}